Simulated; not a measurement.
{"series": "Core levels of the products of the adsorption of C4F6 on H-ended (100) faces", "what_changes": "the semiconductor", "about": "These values are gathered from the members' own records, and the series may have further members that aren't given here. A pair of members is compared in the methods that have both. The methods disagree on it if two put it in opposite orders, each by more than any stated margin, and it's otherwise too close to tell if one is within that margin. Signs are counted likewise. A percentage is null where the mean size is within the margin. Agreement between methods doesn't show that they're right.", "quantities": [{"quantity": "F 1s binding energy from the clean face's vacuum level, in eV", "methods_and_checks": ["Plane-wave PAW DFT in VASP 6.6.1, as the difference of total energies with and without a core hole, corrected on a surface for the hole's periodic images. Each functional takes the same structure, which r²SCAN+rVV10 in our DFT code relaxed, mostly from a learned potential's proposal. Each element's binding energies are tied to one measured line, so the functionals' agreement on their size shows little, and it's their changes between members that test them. The runs have a frozen core, and on our test molecules r²SCAN's 2p shifts of Al, Si, P and S were on average 6 to 7% larger than all-electron PySCF's, by up to 0.6 eV, and some metals' were off by as large a share or more. A small shift whose initial- and final-state parts nearly cancel can be off by a larger one. A member with unlike atoms of an element gives the sort that its note names. Unless the quantity names an element, that atom can be of another element from one member to the next, as the one that binds comes first. Outside metals each face has its own zero, its vacuum level, so a change of binding energy between faces includes that of their potentials, and spectra wouldn't show it as it stands. Members can differ in their site and coverage, and their own records have the known errors."], "members": [{"member": "Si(100)-(2×1), with one H on each dimer atom", "note": "1s of F, bonded to Si of the surface; its sort is unchecked against measurements", "r²SCAN": 690.5, "HSE06": 690.39, "PBEsol": 690.41}, {"member": "Si₀.₅Ge₀.₅(100)-(2×1), with one H on each dimer atom", "note": "1s of F in C4F6, bonded to C; the mean of 3 at 691.37 and 3 at 691.99 in r²SCAN; its sort is unchecked against measurements", "r²SCAN": 691.68, "HSE06": 691.65, "PBEsol": 691.69}], "agreement": {"margin": 0.1, "all methods": {"on_each_member's_sign": {"agree": 2, "disagree": 0}, "on_each_pair's_order": {"agree": 1, "disagree": 0}}, "HSE06 against r²SCAN": {"on_each_member's_sign": {"agree": 2, "disagree": 0}, "on_each_pair's_order": {"agree": 1, "disagree": 0}, "mean_difference": -0.07, "mean_absolute_difference_as_percent_of_the_mean_size": 0.0, "mean_absolute_difference_in_changes_between_members_as_percent_of_their_mean_size": 6.8}, "PBEsol against r²SCAN": {"on_each_member's_sign": {"agree": 2, "disagree": 0}, "on_each_pair's_order": {"agree": 1, "disagree": 0}, "mean_difference": -0.04, "mean_absolute_difference_as_percent_of_the_mean_size": 0.0, "mean_absolute_difference_in_changes_between_members_as_percent_of_their_mean_size": 8.5}}}, {"quantity": "shift from free C4F6's F bonded to C, in eV", "methods_and_checks": ["Plane-wave PAW DFT in VASP 6.6.1, as the difference of total energies with and without a core hole, corrected on a surface for the hole's periodic images. Each functional takes the same structure, which r²SCAN+rVV10 in our DFT code relaxed, mostly from a learned potential's proposal. Each element's binding energies are tied to one measured line, so the functionals' agreement on their size shows little, and it's their changes between members that test them. The runs have a frozen core, and on our test molecules r²SCAN's 2p shifts of Al, Si, P and S were on average 6 to 7% larger than all-electron PySCF's, by up to 0.6 eV, and some metals' were off by as large a share or more. A small shift whose initial- and final-state parts nearly cancel can be off by a larger one. A member with unlike atoms of an element gives the sort that its note names. Unless the quantity names an element, that atom can be of another element from one member to the next, as the one that binds comes first. Outside metals each face has its own zero, its vacuum level, so a change of binding energy between faces includes that of their potentials, and spectra wouldn't show it as it stands. Members can differ in their site and coverage, and their own records have the known errors."], "members": [{"member": "Si(100)-(2×1), with one H on each dimer atom", "note": "1s of F, bonded to Si of the surface; counted from free C4F6's F bonded to C (the mean of 4 such atoms, at 694.78 eV in r²SCAN); its sort is unchecked against measurements", "r²SCAN": -4.28, "HSE06": -4.44, "PBEsol": -4.35}, {"member": "Si₀.₅Ge₀.₅(100)-(2×1), with one H on each dimer atom", "note": "1s of F in C4F6, bonded to C; the mean of 3 at -3.41 and 3 at -2.07 in r²SCAN; counted from free C4F6's F bonded to C (the mean of 4 such atoms, at 694.78 eV in r²SCAN) and free C4F6's F bonded to C (the weighted mean of 6 such atoms, at 694.07 eV in r²SCAN, which lie from 693.71 to 694.79); its sort is unchecked against measurements", "r²SCAN": -2.74, "HSE06": -2.83, "PBEsol": -2.72}], "agreement": {"margin": 0.1, "all methods": {"on_each_member's_sign": {"agree": 2, "disagree": 0}, "on_each_pair's_order": {"agree": 1, "disagree": 0}}, "HSE06 against r²SCAN": {"on_each_member's_sign": {"agree": 2, "disagree": 0}, "on_each_pair's_order": {"agree": 1, "disagree": 0}, "mean_difference": -0.125, "mean_absolute_difference_as_percent_of_the_mean_size": 3.6, "mean_absolute_difference_in_changes_between_members_as_percent_of_their_mean_size": 4.5}, "PBEsol against r²SCAN": {"on_each_member's_sign": {"agree": 2, "disagree": 0}, "on_each_pair's_order": {"agree": 1, "disagree": 0}, "mean_difference": -0.025, "mean_absolute_difference_as_percent_of_the_mean_size": 1.3, "mean_absolute_difference_in_changes_between_members_as_percent_of_their_mean_size": 5.8}}}, {"quantity": "C 1s binding energy from the clean face's vacuum level, in eV", "methods_and_checks": ["Plane-wave PAW DFT in VASP 6.6.1, as the difference of total energies with and without a core hole, corrected on a surface for the hole's periodic images. Each functional takes the same structure, which r²SCAN+rVV10 in our DFT code relaxed, mostly from a learned potential's proposal. Each element's binding energies are tied to one measured line, so the functionals' agreement on their size shows little, and it's their changes between members that test them. The runs have a frozen core, and on our test molecules r²SCAN's 2p shifts of Al, Si, P and S were on average 6 to 7% larger than all-electron PySCF's, by up to 0.6 eV, and some metals' were off by as large a share or more. A small shift whose initial- and final-state parts nearly cancel can be off by a larger one. A member with unlike atoms of an element gives the sort that its note names. Unless the quantity names an element, that atom can be of another element from one member to the next, as the one that binds comes first. Outside metals each face has its own zero, its vacuum level, so a change of binding energy between faces includes that of their potentials, and spectra wouldn't show it as it stands. Members can differ in their site and coverage, and their own records have the known errors."], "members": [{"member": "Si(100)-(2×1), with one H on each dimer atom", "note": "1s of C in C4F5, bonded to 2 C, and to Si of the surface; its sort is unchecked against measurements", "r²SCAN": 289.48, "HSE06": 289.56, "PBEsol": 289.51}, {"member": "Si₀.₅Ge₀.₅(100)-(2×1), with one H on each dimer atom", "note": "1s of C in C4F6, bonded to 2 F and C, and to Si of the surface; its sort is unchecked against measurements", "r²SCAN": 293.64, "HSE06": 293.81, "PBEsol": 293.53}]}, {"quantity": "shift from free C4F6's C bonded to 2 C and F, in eV", "methods_and_checks": ["Plane-wave PAW DFT in VASP 6.6.1, as the difference of total energies with and without a core hole, corrected on a surface for the hole's periodic images. Each functional takes the same structure, which r²SCAN+rVV10 in our DFT code relaxed, mostly from a learned potential's proposal. Each element's binding energies are tied to one measured line, so the functionals' agreement on their size shows little, and it's their changes between members that test them. The runs have a frozen core, and on our test molecules r²SCAN's 2p shifts of Al, Si, P and S were on average 6 to 7% larger than all-electron PySCF's, by up to 0.6 eV, and some metals' were off by as large a share or more. A small shift whose initial- and final-state parts nearly cancel can be off by a larger one. A member with unlike atoms of an element gives the sort that its note names. Unless the quantity names an element, that atom can be of another element from one member to the next, as the one that binds comes first. Outside metals each face has its own zero, its vacuum level, so a change of binding energy between faces includes that of their potentials, and spectra wouldn't show it as it stands. Members can differ in their site and coverage, and their own records have the known errors."], "members": [{"member": "Si(100)-(2×1), with one H on each dimer atom", "note": "1s of C in C4F5, bonded to 2 C, and to Si of the surface; counted from free C4F6's C bonded to 2 C and F; its sort is unchecked against measurements", "r²SCAN": -4.69, "HSE06": -4.77, "PBEsol": -4.58}, {"member": "Si₀.₅Ge₀.₅(100)-(2×1), with one H on each dimer atom", "note": "1s of C in C4F6, bonded to 2 C and F; counted from free C4F6's C bonded to 2 C and F; its own record has a doubt; its sort is unchecked against measurements. Its energy was slow to settle, probably as electrons drifted into a level that the hole pulls down, so every functional's value may include some or all of that transfer.", "r²SCAN": -2.31, "HSE06": -2.36, "PBEsol": -2.28}], "agreement": {"margin": 0.1, "all methods": {"on_each_member's_sign": {"agree": 2, "disagree": 0}, "on_each_pair's_order": {"agree": 1, "disagree": 0}}, "HSE06 against r²SCAN": {"on_each_member's_sign": {"agree": 2, "disagree": 0}, "on_each_pair's_order": {"agree": 1, "disagree": 0}, "mean_difference": -0.065, "mean_absolute_difference_as_percent_of_the_mean_size": 1.9, "mean_absolute_difference_in_changes_between_members_as_percent_of_their_mean_size": 1.3}, "PBEsol against r²SCAN": {"on_each_member's_sign": {"agree": 2, "disagree": 0}, "on_each_pair's_order": {"agree": 1, "disagree": 0}, "mean_difference": 0.07, "mean_absolute_difference_as_percent_of_the_mean_size": 2.0, "mean_absolute_difference_in_changes_between_members_as_percent_of_their_mean_size": 3.4}}}, {"quantity": "shift from free C4F6's C bonded to 2 F and C, in eV", "methods_and_checks": ["Plane-wave PAW DFT in VASP 6.6.1, as the difference of total energies with and without a core hole, corrected on a surface for the hole's periodic images. Each functional takes the same structure, which r²SCAN+rVV10 in our DFT code relaxed, mostly from a learned potential's proposal. Each element's binding energies are tied to one measured line, so the functionals' agreement on their size shows little, and it's their changes between members that test them. The runs have a frozen core, and on our test molecules r²SCAN's 2p shifts of Al, Si, P and S were on average 6 to 7% larger than all-electron PySCF's, by up to 0.6 eV, and some metals' were off by as large a share or more. A small shift whose initial- and final-state parts nearly cancel can be off by a larger one. A member with unlike atoms of an element gives the sort that its note names. Unless the quantity names an element, that atom can be of another element from one member to the next, as the one that binds comes first. Outside metals each face has its own zero, its vacuum level, so a change of binding energy between faces includes that of their potentials, and spectra wouldn't show it as it stands. Members can differ in their site and coverage, and their own records have the known errors."], "members": [{"member": "Si(100)-(2×1), with one H on each dimer atom", "note": "1s of C in C4F5, bonded to 2 F and C; the mean of 1 at -2.32 and 1 at -2.37 in r²SCAN; counted from free C4F6's C bonded to 2 F and C; its own record has a doubt; its sort is unchecked against measurements. At least one line's energy was slow to settle, probably as electrons drifted into a level that the hole pulls down, so every functional's value may include some or all of that transfer.", "r²SCAN": -2.35, "HSE06": -2.38, "PBEsol": -2.35}, {"member": "Si₀.₅Ge₀.₅(100)-(2×1), with one H on each dimer atom", "note": "1s of C in C4F6, bonded to 2 F and C, and to Si of the surface; counted from free C4F6's C bonded to 2 F and C; its sort is unchecked against measurements", "r²SCAN": -2.46, "HSE06": -2.46, "PBEsol": -2.43}], "agreement": {"margin": 0.1, "all methods": {"on_each_member's_sign": {"agree": 2, "disagree": 0}, "on_each_pair's_order": {"agree": 0, "disagree": 0, "too_close_to_tell": 1}}, "HSE06 against r²SCAN": {"on_each_member's_sign": {"agree": 2, "disagree": 0}, "on_each_pair's_order": {"agree": 0, "disagree": 0, "too_close_to_tell": 1}, "mean_difference": -0.015, "mean_absolute_difference_as_percent_of_the_mean_size": 0.6, "mean_absolute_difference_in_changes_between_members_as_percent_of_their_mean_size": 27.3}, "PBEsol against r²SCAN": {"on_each_member's_sign": {"agree": 2, "disagree": 0}, "on_each_pair's_order": {"agree": 0, "disagree": 0, "too_close_to_tell": 1}, "mean_difference": 0.015, "mean_absolute_difference_as_percent_of_the_mean_size": 0.6, "mean_absolute_difference_in_changes_between_members_as_percent_of_their_mean_size": 27.3}}}, {"quantity": "shift from the substrate's own line, of a surface atom that the species has changed, in eV", "methods_and_checks": ["Plane-wave PAW DFT in VASP 6.6.1, as the difference of total energies with and without a core hole, corrected on a surface for the hole's periodic images. Each functional takes the same structure, which r²SCAN+rVV10 in our DFT code relaxed, mostly from a learned potential's proposal. Each element's binding energies are tied to one measured line, so the functionals' agreement on their size shows little, and it's their changes between members that test them. The runs have a frozen core, and on our test molecules r²SCAN's 2p shifts of Al, Si, P and S were on average 6 to 7% larger than all-electron PySCF's, by up to 0.6 eV, and some metals' were off by as large a share or more. A small shift whose initial- and final-state parts nearly cancel can be off by a larger one. A member with unlike atoms of an element gives the sort that its note names. Unless the quantity names an element, that atom can be of another element from one member to the next, as the one that binds comes first. Outside metals each face has its own zero, its vacuum level, so a change of binding energy between faces includes that of their potentials, and spectra wouldn't show it as it stands. Members can differ in their site and coverage, and their own records have the known errors."], "members": [{"member": "Si(100)-(2×1), with one H on each dimer atom", "note": "2p3/2 of surface Si bonded to H and 2 Si, and to F of the species; its sort is unchecked against measurements", "r²SCAN": 1.46, "HSE06": 1.45, "PBEsol": 1.27}, {"member": "Si₀.₅Ge₀.₅(100)-(2×1), with one H on each dimer atom", "note": "2p3/2 of surface Si bonded to H, Si and Ge, and to C of the species; its sort is unchecked against measurements", "r²SCAN": 0.57, "HSE06": 0.59, "PBEsol": 0.46}], "agreement": {"margin": 0.1, "all methods": {"on_each_member's_sign": {"agree": 2, "disagree": 0}, "on_each_pair's_order": {"agree": 1, "disagree": 0}}, "HSE06 against r²SCAN": {"on_each_member's_sign": {"agree": 2, "disagree": 0}, "on_each_pair's_order": {"agree": 1, "disagree": 0}, "mean_difference": 0.005, "mean_absolute_difference_as_percent_of_the_mean_size": 1.5, "mean_absolute_difference_in_changes_between_members_as_percent_of_their_mean_size": 3.4}, "PBEsol against r²SCAN": {"on_each_member's_sign": {"agree": 2, "disagree": 0}, "on_each_pair's_order": {"agree": 1, "disagree": 0}, "mean_difference": -0.15, "mean_absolute_difference_as_percent_of_the_mean_size": 14.8, "mean_absolute_difference_in_changes_between_members_as_percent_of_their_mean_size": 9.0}}}]}